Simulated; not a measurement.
{"series": "XPS lines: the C vacancy in a stack of SiO₂ on the polar faces of 4H-SiC, by its depth at interface 1, the Si face, (0001), of 4H-SiC under SiO₂", "what_changes": "its depth. The atom with the hole differs too, as each member says", "about": "These values are gathered from the members' own records, and the series may have further members that aren't given here. A pair of members is compared in the methods that have both. The methods disagree on it if two put it in opposite orders, each by more than any stated margin, and it's otherwise too close to tell if one is within that margin. Signs are counted likewise. A percentage is null where the mean size is within the margin. Agreement between methods doesn't show that they're right.", "quantities": [{"quantity": "the change that the defect makes in an atom's C 1s binding energy, in eV, with the defect in charge −2", "methods_and_checks": ["XPS binding energies by ΔSCF in VASP 6.6.1, with plane waves to 420 eV and PAW potentials, in the screened hybrid HSE06, the meta-GGA r²SCAN and the GGA PBEsol, each self-consistent. A binding energy is the total energy with one core electron taken from one atom, less the ground state's, with the atoms held. The valence electrons relax about the hole. The hole is spherical and has no spin, and the other core electrons are frozen, so there are no multiplets, spin–orbit splittings, satellites or widths. The structures were relaxed beforehand in our DFT code's HSE06. The runs have the one k-point (¼, ¼, ¼). The electron leaves the cell, and the hole's periodic images are removed by this study's own solution of Komsa and Pasquarello's model, with the layers' calculated optical permittivities. That leaves a lone hole at its nearest interface, with the thick layer on each side going on for ever, and with any layer of under 8.5 Å between them as it is. No layer has free carriers. The defect has the lowest form that a search found near its site, from starts that were built by rule or proposed by learned potentials. It's named as it was built, and its bonds show what it became. Only a few of the added and near atoms have a hole. Most near ones were picked for a bond to an added atom or for the largest change of their potential in our DFT code, so they aren't typical. Each charge has the spin that a search for lower electronic states found in our DFT code, and keeps it with the hole. Of the charges that stayed at the defect, those given are up to three that HSE06 has lowest as the Fermi level crosses the gap of 4H-SiC, with the one at its top, and the neutral one of a bare O vacancy. None under −4 was tried, and those over +4 only for some impurities and added protons. The defect's own images are removed by that model too, with static permittivities, and its cell is lined up with the clean stack at the far atoms. Each binding energy is calculated as a difference from the same line in a gas, and put on an absolute scale by the measured C 1s at 290.91 eV in CH₄ (as given in Huang, J. Chem. Theory Comput., 20, 7990, 2024). A shift uses no measured value. The valence edge of 4H-SiC is its bulk's, at the layer's middle in the clean stack, in each functional's own bands, and a crystal's includes spin–orbit coupling. Its distance from this cell's last filled level is our DFT code's, with r²SCAN's for PBEsol. A measurement from the Fermi level is higher by that level's height over the edge. Against measurements, this study's HSE06 values (r²SCAN's at metals) were off on average by 0.32 eV (28.4%) in 55 shifts of atoms at interfaces or defects (with the right sign in 50 of the 51 of 0.3 eV or more), 0.33 eV (12.1%) in 16 shifts between layers (with the right sign in 16 of the 16 of 0.3 eV or more) and 0.42 eV (42% of a typical shift of 1 eV) in 38 lines counted from another element's or from a metal's Fermi level. Our marks are 25% with nine right signs in ten for each of the first two groups, and 0.5 eV for the third. By those, the first misses. Without GeO₂'s values, whose miss led us to change Ge's PAW file, the first group was 0.29 eV (26.6%) off, and the first misses. 49 more measured values have no calculated one. A measured peak's assignment to a bonding is itself often inferred, and some were measured on another shell, as Ga's and Ge's 3d. As a test of the frozen core, HSE06's shifts between gas molecules were set against all-electron ΔSCF in PySCF: C 1s was, on average over 6 shifts, 0.09 eV (2%) off, mostly too large. Each value is one atom's, in one small model, and atoms of one bonding differ by a few tenths of an eV in a glass. The core is frozen but for the hole."], "members": [{"member": "a vacancy of C (built at C102), 6.4 Å into the 4H-SiC from interface 1: C132, 3.0 Å from the defect's centre, with bonds to four Si", "HSE06": -1.39, "r²SCAN": -1.37, "PBEsol": -1.25}, {"member": "a vacancy of C (built at C125), 3.8 Å into the 4H-SiC from interface 1: C157, 3.1 Å from the defect's centre, with bonds to four Si", "HSE06": -1.5, "r²SCAN": -1.48, "PBEsol": -1.35}], "agreement": {"margin": 0.1, "all methods": {"on_each_member's_sign": {"agree": 2, "disagree": 0}, "on_each_pair's_order": {"agree": 0, "disagree": 0, "too_close_to_tell": 1}}, "r²SCAN against HSE06": {"on_each_member's_sign": {"agree": 2, "disagree": 0}, "on_each_pair's_order": {"agree": 1, "disagree": 0}, "mean_difference": 0.02, "mean_absolute_difference_as_percent_of_the_mean_size": 1.4, "mean_absolute_difference_in_changes_between_members_as_percent_of_their_mean_size": 0.0}, "PBEsol against HSE06": {"on_each_member's_sign": {"agree": 2, "disagree": 0}, "on_each_pair's_order": {"agree": 0, "disagree": 0, "too_close_to_tell": 1}, "mean_difference": 0.145, "mean_absolute_difference_as_percent_of_the_mean_size": 10.0, "mean_absolute_difference_in_changes_between_members_as_percent_of_their_mean_size": 9.1}}}, {"quantity": "the change that the defect makes in an atom's C 1s binding energy, in eV, with the defect in charge +2", "methods_and_checks": ["XPS binding energies by ΔSCF in VASP 6.6.1, with plane waves to 420 eV and PAW potentials, in the screened hybrid HSE06, the meta-GGA r²SCAN and the GGA PBEsol, each self-consistent. A binding energy is the total energy with one core electron taken from one atom, less the ground state's, with the atoms held. The valence electrons relax about the hole. The hole is spherical and has no spin, and the other core electrons are frozen, so there are no multiplets, spin–orbit splittings, satellites or widths. The structures were relaxed beforehand in our DFT code's HSE06. The runs have the one k-point (¼, ¼, ¼). The electron leaves the cell, and the hole's periodic images are removed by this study's own solution of Komsa and Pasquarello's model, with the layers' calculated optical permittivities. That leaves a lone hole at its nearest interface, with the thick layer on each side going on for ever, and with any layer of under 8.5 Å between them as it is. No layer has free carriers. The defect has the lowest form that a search found near its site, from starts that were built by rule or proposed by learned potentials. It's named as it was built, and its bonds show what it became. Only a few of the added and near atoms have a hole. Most near ones were picked for a bond to an added atom or for the largest change of their potential in our DFT code, so they aren't typical. Each charge has the spin that a search for lower electronic states found in our DFT code, and keeps it with the hole. Of the charges that stayed at the defect, those given are up to three that HSE06 has lowest as the Fermi level crosses the gap of 4H-SiC, with the one at its top, and the neutral one of a bare O vacancy. None under −4 was tried, and those over +4 only for some impurities and added protons. The defect's own images are removed by that model too, with static permittivities, and its cell is lined up with the clean stack at the far atoms. Each binding energy is calculated as a difference from the same line in a gas, and put on an absolute scale by the measured C 1s at 290.91 eV in CH₄ (as given in Huang, J. Chem. Theory Comput., 20, 7990, 2024). A shift uses no measured value. The valence edge of 4H-SiC is its bulk's, at the layer's middle in the clean stack, in each functional's own bands, and a crystal's includes spin–orbit coupling. Its distance from this cell's last filled level is our DFT code's, with r²SCAN's for PBEsol. A measurement from the Fermi level is higher by that level's height over the edge. Against measurements, this study's HSE06 values (r²SCAN's at metals) were off on average by 0.32 eV (28.4%) in 55 shifts of atoms at interfaces or defects (with the right sign in 50 of the 51 of 0.3 eV or more), 0.33 eV (12.1%) in 16 shifts between layers (with the right sign in 16 of the 16 of 0.3 eV or more) and 0.42 eV (42% of a typical shift of 1 eV) in 38 lines counted from another element's or from a metal's Fermi level. Our marks are 25% with nine right signs in ten for each of the first two groups, and 0.5 eV for the third. By those, the first misses. Without GeO₂'s values, whose miss led us to change Ge's PAW file, the first group was 0.29 eV (26.6%) off, and the first misses. 49 more measured values have no calculated one. A measured peak's assignment to a bonding is itself often inferred, and some were measured on another shell, as Ga's and Ge's 3d. As a test of the frozen core, HSE06's shifts between gas molecules were set against all-electron ΔSCF in PySCF: C 1s was, on average over 6 shifts, 0.09 eV (2%) off, mostly too large. Each value is one atom's, in one small model, and atoms of one bonding differ by a few tenths of an eV in a glass. The core is frozen but for the hole."], "members": [{"member": "a vacancy of C (built at C102), 6.4 Å into the 4H-SiC from interface 1: C132, 3.1 Å from the defect's centre, with bonds to four Si", "HSE06": 0.92, "r²SCAN": 0.9, "PBEsol": 0.84}, {"member": "a vacancy of C (built at C125), 3.8 Å into the 4H-SiC from interface 1: C157, 3.1 Å from the defect's centre, with bonds to four Si", "HSE06": 0.96, "r²SCAN": 0.92, "PBEsol": 0.85}], "agreement": {"margin": 0.1, "all methods": {"on_each_member's_sign": {"agree": 2, "disagree": 0}, "on_each_pair's_order": {"agree": 0, "disagree": 0, "too_close_to_tell": 1}}, "r²SCAN against HSE06": {"on_each_member's_sign": {"agree": 2, "disagree": 0}, "on_each_pair's_order": {"agree": 0, "disagree": 0, "too_close_to_tell": 1}, "mean_difference": -0.03, "mean_absolute_difference_as_percent_of_the_mean_size": 3.2, "mean_absolute_difference_in_changes_between_members_as_percent_of_their_mean_size": null}, "PBEsol against HSE06": {"on_each_member's_sign": {"agree": 2, "disagree": 0}, "on_each_pair's_order": {"agree": 0, "disagree": 0, "too_close_to_tell": 1}, "mean_difference": -0.095, "mean_absolute_difference_as_percent_of_the_mean_size": 10.1, "mean_absolute_difference_in_changes_between_members_as_percent_of_their_mean_size": null}}}, {"quantity": "the change that the defect makes in an atom's C 1s binding energy, in eV, with the defect in charge 0", "methods_and_checks": ["XPS binding energies by ΔSCF in VASP 6.6.1, with plane waves to 420 eV and PAW potentials, in the screened hybrid HSE06, the meta-GGA r²SCAN and the GGA PBEsol, each self-consistent. A binding energy is the total energy with one core electron taken from one atom, less the ground state's, with the atoms held. The valence electrons relax about the hole. The hole is spherical and has no spin, and the other core electrons are frozen, so there are no multiplets, spin–orbit splittings, satellites or widths. The structures were relaxed beforehand in our DFT code's HSE06. The runs have the one k-point (¼, ¼, ¼). The electron leaves the cell, and the hole's periodic images are removed by this study's own solution of Komsa and Pasquarello's model, with the layers' calculated optical permittivities. That leaves a lone hole at its nearest interface, with the thick layer on each side going on for ever, and with any layer of under 8.5 Å between them as it is. No layer has free carriers. The defect has the lowest form that a search found near its site, from starts that were built by rule or proposed by learned potentials. It's named as it was built, and its bonds show what it became. Only a few of the added and near atoms have a hole. Most near ones were picked for a bond to an added atom or for the largest change of their potential in our DFT code, so they aren't typical. Each charge has the spin that a search for lower electronic states found in our DFT code, and keeps it with the hole. Of the charges that stayed at the defect, those given are up to three that HSE06 has lowest as the Fermi level crosses the gap of 4H-SiC, with the one at its top, and the neutral one of a bare O vacancy. None under −4 was tried, and those over +4 only for some impurities and added protons. The defect's own images are removed by that model too, with static permittivities, and its cell is lined up with the clean stack at the far atoms. Each binding energy is calculated as a difference from the same line in a gas, and put on an absolute scale by the measured C 1s at 290.91 eV in CH₄ (as given in Huang, J. Chem. Theory Comput., 20, 7990, 2024). A shift uses no measured value. The valence edge of 4H-SiC is its bulk's, at the layer's middle in the clean stack, in each functional's own bands, and a crystal's includes spin–orbit coupling. Its distance from this cell's last filled level is our DFT code's, with r²SCAN's for PBEsol. A measurement from the Fermi level is higher by that level's height over the edge. Against measurements, this study's HSE06 values (r²SCAN's at metals) were off on average by 0.32 eV (28.4%) in 55 shifts of atoms at interfaces or defects (with the right sign in 50 of the 51 of 0.3 eV or more), 0.33 eV (12.1%) in 16 shifts between layers (with the right sign in 16 of the 16 of 0.3 eV or more) and 0.42 eV (42% of a typical shift of 1 eV) in 38 lines counted from another element's or from a metal's Fermi level. Our marks are 25% with nine right signs in ten for each of the first two groups, and 0.5 eV for the third. By those, the first misses. Without GeO₂'s values, whose miss led us to change Ge's PAW file, the first group was 0.29 eV (26.6%) off, and the first misses. 49 more measured values have no calculated one. A measured peak's assignment to a bonding is itself often inferred, and some were measured on another shell, as Ga's and Ge's 3d. As a test of the frozen core, HSE06's shifts between gas molecules were set against all-electron ΔSCF in PySCF: C 1s was, on average over 6 shifts, 0.09 eV (2%) off, mostly too large. Each value is one atom's, in one small model, and atoms of one bonding differ by a few tenths of an eV in a glass. The core is frozen but for the hole."], "members": [{"member": "a vacancy of C (built at C102), 6.4 Å into the 4H-SiC from interface 1: C132, 3.2 Å from the defect's centre, with bonds to four Si", "HSE06": -0.13, "r²SCAN": -0.12, "PBEsol": -0.11}, {"member": "a vacancy of C (built at C125), 3.8 Å into the 4H-SiC from interface 1: C157, 2.9 Å from the defect's centre, with bonds to four Si", "HSE06": 0.16, "r²SCAN": 0.13, "PBEsol": 0.13}], "agreement": {"margin": 0.1, "all methods": {"on_each_member's_sign": {"agree": 2, "disagree": 0}, "on_each_pair's_order": {"agree": 1, "disagree": 0}}, "r²SCAN against HSE06": {"on_each_member's_sign": {"agree": 2, "disagree": 0}, "on_each_pair's_order": {"agree": 1, "disagree": 0}, "mean_difference": -0.01, "mean_absolute_difference_as_percent_of_the_mean_size": 13.8, "mean_absolute_difference_in_changes_between_members_as_percent_of_their_mean_size": 13.8}, "PBEsol against HSE06": {"on_each_member's_sign": {"agree": 2, "disagree": 0}, "on_each_pair's_order": {"agree": 1, "disagree": 0}, "mean_difference": -0.005, "mean_absolute_difference_as_percent_of_the_mean_size": 17.2, "mean_absolute_difference_in_changes_between_members_as_percent_of_their_mean_size": 17.2}}}, {"quantity": "the change that the defect makes in an atom's Si 2p binding energy, in eV, with the defect in charge 0", "methods_and_checks": ["XPS binding energies by ΔSCF in VASP 6.6.1, with plane waves to 420 eV and PAW potentials, in the screened hybrid HSE06, the meta-GGA r²SCAN and the GGA PBEsol, each self-consistent. A binding energy is the total energy with one core electron taken from one atom, less the ground state's, with the atoms held. The valence electrons relax about the hole. The hole is spherical and has no spin, and the other core electrons are frozen, so there are no multiplets, spin–orbit splittings, satellites or widths. The structures were relaxed beforehand in our DFT code's HSE06. The runs have the one k-point (¼, ¼, ¼). The electron leaves the cell, and the hole's periodic images are removed by this study's own solution of Komsa and Pasquarello's model, with the layers' calculated optical permittivities. That leaves a lone hole at its nearest interface, with the thick layer on each side going on for ever, and with any layer of under 8.5 Å between them as it is. No layer has free carriers. The defect has the lowest form that a search found near its site, from starts that were built by rule or proposed by learned potentials. It's named as it was built, and its bonds show what it became. Only a few of the added and near atoms have a hole. Most near ones were picked for a bond to an added atom or for the largest change of their potential in our DFT code, so they aren't typical. Each charge has the spin that a search for lower electronic states found in our DFT code, and keeps it with the hole. Of the charges that stayed at the defect, those given are up to three that HSE06 has lowest as the Fermi level crosses the gap of 4H-SiC, with the one at its top, and the neutral one of a bare O vacancy. None under −4 was tried, and those over +4 only for some impurities and added protons. The defect's own images are removed by that model too, with static permittivities, and its cell is lined up with the clean stack at the far atoms. Each binding energy is calculated as a difference from the same line in a gas, and put on an absolute scale by the measured Si 2p at 107.3 eV in SiH₄ (as given in Ozaki, arXiv:1607.05544, 2016). A shift uses no measured value. The valence edge of 4H-SiC is its bulk's, at the layer's middle in the clean stack, in each functional's own bands, and a crystal's includes spin–orbit coupling. Its distance from this cell's last filled level is our DFT code's, with r²SCAN's for PBEsol. A measurement from the Fermi level is higher by that level's height over the edge. Against measurements, this study's HSE06 values (r²SCAN's at metals) were off on average by 0.32 eV (28.4%) in 55 shifts of atoms at interfaces or defects (with the right sign in 50 of the 51 of 0.3 eV or more), 0.33 eV (12.1%) in 16 shifts between layers (with the right sign in 16 of the 16 of 0.3 eV or more) and 0.42 eV (42% of a typical shift of 1 eV) in 38 lines counted from another element's or from a metal's Fermi level. Our marks are 25% with nine right signs in ten for each of the first two groups, and 0.5 eV for the third. By those, the first misses. Without GeO₂'s values, whose miss led us to change Ge's PAW file, the first group was 0.29 eV (26.6%) off, and the first misses. 49 more measured values have no calculated one. A measured peak's assignment to a bonding is itself often inferred, and some were measured on another shell, as Ga's and Ge's 3d. Of the shifts in the first two groups, Si's 36 were 0.20 eV (10.8%) off. As a test of the frozen core, HSE06's shifts between gas molecules were set against all-electron ΔSCF in PySCF: Si 2p was, on average over 5 shifts, 0.26 eV (12%) too large. Each value is one atom's, in one small model, and atoms of one bonding differ by a few tenths of an eV in a glass. The core is frozen but for the hole."], "members": [{"member": "a vacancy of C (built at C102), 6.4 Å into the 4H-SiC from interface 1: Si87, 1.9 Å from the defect's centre, with bonds to three C", "HSE06": -0.46, "r²SCAN": -0.5, "PBEsol": -0.42}, {"member": "a vacancy of C (built at C125), 3.8 Å into the 4H-SiC from interface 1: Si142, 1.8 Å from the defect's centre, with bonds to three C", "HSE06": -0.17, "r²SCAN": -0.22, "PBEsol": -0.16}, {"member": "a vacancy of C (built at C162), 1.3 Å into the 4H-SiC from interface 1: Si147, 1.9 Å from the defect's centre, with bonds to three C", "note": "With the defect in charge 0, O238 lies 2.1 Å from its own site in the clean stack.", "HSE06": -0.59, "r²SCAN": -0.63, "PBEsol": -0.54}, {"member": "a vacancy of C (built at C162), 1.3 Å into the 4H-SiC from interface 1: Si169, 1.8 Å from the defect's centre, with bonds to two C and one O", "note": "With the defect in charge 0, O238 lies 2.1 Å from its own site in the clean stack.", "HSE06": -0.23, "r²SCAN": -0.28, "PBEsol": -0.22}], "agreement": {"margin": 0.1, "all methods": {"on_each_member's_sign": {"agree": 4, "disagree": 0}, "on_each_pair's_order": {"agree": 5, "disagree": 0, "too_close_to_tell": 1}}, "r²SCAN against HSE06": {"on_each_member's_sign": {"agree": 4, "disagree": 0}, "on_each_pair's_order": {"agree": 5, "disagree": 0, "too_close_to_tell": 1}, "mean_difference": -0.045, "mean_absolute_difference_as_percent_of_the_mean_size": 12.4, "mean_absolute_difference_in_changes_between_members_as_percent_of_their_mean_size": 2.7}, "PBEsol against HSE06": {"on_each_member's_sign": {"agree": 4, "disagree": 0}, "on_each_pair's_order": {"agree": 5, "disagree": 0, "too_close_to_tell": 1}, "mean_difference": 0.0275, "mean_absolute_difference_as_percent_of_the_mean_size": 7.6, "mean_absolute_difference_in_changes_between_members_as_percent_of_their_mean_size": 10.1}}}, {"quantity": "the change that the defect makes in an atom's Si 2p binding energy, in eV, with the defect in charge −2", "methods_and_checks": ["XPS binding energies by ΔSCF in VASP 6.6.1, with plane waves to 420 eV and PAW potentials, in the screened hybrid HSE06, the meta-GGA r²SCAN and the GGA PBEsol, each self-consistent. A binding energy is the total energy with one core electron taken from one atom, less the ground state's, with the atoms held. The valence electrons relax about the hole. The hole is spherical and has no spin, and the other core electrons are frozen, so there are no multiplets, spin–orbit splittings, satellites or widths. The structures were relaxed beforehand in our DFT code's HSE06. The runs have the one k-point (¼, ¼, ¼). The electron leaves the cell, and the hole's periodic images are removed by this study's own solution of Komsa and Pasquarello's model, with the layers' calculated optical permittivities. That leaves a lone hole at its nearest interface, with the thick layer on each side going on for ever, and with any layer of under 8.5 Å between them as it is. No layer has free carriers. The defect has the lowest form that a search found near its site, from starts that were built by rule or proposed by learned potentials. It's named as it was built, and its bonds show what it became. Only a few of the added and near atoms have a hole. Most near ones were picked for a bond to an added atom or for the largest change of their potential in our DFT code, so they aren't typical. Each charge has the spin that a search for lower electronic states found in our DFT code, and keeps it with the hole. Of the charges that stayed at the defect, those given are up to three that HSE06 has lowest as the Fermi level crosses the gap of 4H-SiC, with the one at its top, and the neutral one of a bare O vacancy. None under −4 was tried, and those over +4 only for some impurities and added protons. The defect's own images are removed by that model too, with static permittivities, and its cell is lined up with the clean stack at the far atoms. Each binding energy is calculated as a difference from the same line in a gas, and put on an absolute scale by the measured Si 2p at 107.3 eV in SiH₄ (as given in Ozaki, arXiv:1607.05544, 2016). A shift uses no measured value. The valence edge of 4H-SiC is its bulk's, at the layer's middle in the clean stack, in each functional's own bands, and a crystal's includes spin–orbit coupling. Its distance from this cell's last filled level is our DFT code's, with r²SCAN's for PBEsol. A measurement from the Fermi level is higher by that level's height over the edge. Against measurements, this study's HSE06 values (r²SCAN's at metals) were off on average by 0.32 eV (28.4%) in 55 shifts of atoms at interfaces or defects (with the right sign in 50 of the 51 of 0.3 eV or more), 0.33 eV (12.1%) in 16 shifts between layers (with the right sign in 16 of the 16 of 0.3 eV or more) and 0.42 eV (42% of a typical shift of 1 eV) in 38 lines counted from another element's or from a metal's Fermi level. Our marks are 25% with nine right signs in ten for each of the first two groups, and 0.5 eV for the third. By those, the first misses. Without GeO₂'s values, whose miss led us to change Ge's PAW file, the first group was 0.29 eV (26.6%) off, and the first misses. 49 more measured values have no calculated one. A measured peak's assignment to a bonding is itself often inferred, and some were measured on another shell, as Ga's and Ge's 3d. Of the shifts in the first two groups, Si's 36 were 0.20 eV (10.8%) off. As a test of the frozen core, HSE06's shifts between gas molecules were set against all-electron ΔSCF in PySCF: Si 2p was, on average over 5 shifts, 0.26 eV (12%) too large. Each value is one atom's, in one small model, and atoms of one bonding differ by a few tenths of an eV in a glass. The core is frozen but for the hole."], "members": [{"member": "a vacancy of C (built at C102), 6.4 Å into the 4H-SiC from interface 1: Si87, 1.9 Å from the defect's centre, with bonds to three C and one Si", "HSE06": -1.79, "r²SCAN": -1.78, "PBEsol": -1.6}, {"member": "a vacancy of C (built at C125), 3.8 Å into the 4H-SiC from interface 1: Si142, 1.2 Å from the defect's centre, with bonds to three C and three Si", "HSE06": -1.34, "r²SCAN": -1.45, "PBEsol": -1.28}, {"member": "a vacancy of C (built at C162), 1.3 Å into the 4H-SiC from interface 1: Si147, 1.9 Å from the defect's centre, with bonds to three C and one Si", "HSE06": -1.98, "r²SCAN": -1.97, "PBEsol": -1.81}, {"member": "a vacancy of C (built at C162), 1.3 Å into the 4H-SiC from interface 1: Si169, 1.9 Å from the defect's centre, with bonds to two C, one O and one Si", "HSE06": -2.0, "r²SCAN": -2.01, "PBEsol": -1.85}], "agreement": {"margin": 0.1, "all methods": {"on_each_member's_sign": {"agree": 4, "disagree": 0}, "on_each_pair's_order": {"agree": 5, "disagree": 0, "too_close_to_tell": 1}}, "r²SCAN against HSE06": {"on_each_member's_sign": {"agree": 4, "disagree": 0}, "on_each_pair's_order": {"agree": 5, "disagree": 0, "too_close_to_tell": 1}, "mean_difference": -0.025, "mean_absolute_difference_as_percent_of_the_mean_size": 2.0, "mean_absolute_difference_in_changes_between_members_as_percent_of_their_mean_size": 17.5}, "PBEsol against HSE06": {"on_each_member's_sign": {"agree": 4, "disagree": 0}, "on_each_pair's_order": {"agree": 5, "disagree": 0, "too_close_to_tell": 1}, "mean_difference": 0.142, "mean_absolute_difference_as_percent_of_the_mean_size": 8.0, "mean_absolute_difference_in_changes_between_members_as_percent_of_their_mean_size": 18.9}}}, {"quantity": "the change that the defect makes in an atom's Si 2p binding energy, in eV, with the defect in charge +2", "methods_and_checks": ["XPS binding energies by ΔSCF in VASP 6.6.1, with plane waves to 420 eV and PAW potentials, in the screened hybrid HSE06, the meta-GGA r²SCAN and the GGA PBEsol, each self-consistent. A binding energy is the total energy with one core electron taken from one atom, less the ground state's, with the atoms held. The valence electrons relax about the hole. The hole is spherical and has no spin, and the other core electrons are frozen, so there are no multiplets, spin–orbit splittings, satellites or widths. The structures were relaxed beforehand in our DFT code's HSE06. The runs have the one k-point (¼, ¼, ¼). The electron leaves the cell, and the hole's periodic images are removed by this study's own solution of Komsa and Pasquarello's model, with the layers' calculated optical permittivities. That leaves a lone hole at its nearest interface, with the thick layer on each side going on for ever, and with any layer of under 8.5 Å between them as it is. No layer has free carriers. The defect has the lowest form that a search found near its site, from starts that were built by rule or proposed by learned potentials. It's named as it was built, and its bonds show what it became. Only a few of the added and near atoms have a hole. Most near ones were picked for a bond to an added atom or for the largest change of their potential in our DFT code, so they aren't typical. Each charge has the spin that a search for lower electronic states found in our DFT code, and keeps it with the hole. Of the charges that stayed at the defect, those given are up to three that HSE06 has lowest as the Fermi level crosses the gap of 4H-SiC, with the one at its top, and the neutral one of a bare O vacancy. None under −4 was tried, and those over +4 only for some impurities and added protons. The defect's own images are removed by that model too, with static permittivities, and its cell is lined up with the clean stack at the far atoms. Each binding energy is calculated as a difference from the same line in a gas, and put on an absolute scale by the measured Si 2p at 107.3 eV in SiH₄ (as given in Ozaki, arXiv:1607.05544, 2016). A shift uses no measured value. The valence edge of 4H-SiC is its bulk's, at the layer's middle in the clean stack, in each functional's own bands, and a crystal's includes spin–orbit coupling. Its distance from this cell's last filled level is our DFT code's, with r²SCAN's for PBEsol. A measurement from the Fermi level is higher by that level's height over the edge. Against measurements, this study's HSE06 values (r²SCAN's at metals) were off on average by 0.32 eV (28.4%) in 55 shifts of atoms at interfaces or defects (with the right sign in 50 of the 51 of 0.3 eV or more), 0.33 eV (12.1%) in 16 shifts between layers (with the right sign in 16 of the 16 of 0.3 eV or more) and 0.42 eV (42% of a typical shift of 1 eV) in 38 lines counted from another element's or from a metal's Fermi level. Our marks are 25% with nine right signs in ten for each of the first two groups, and 0.5 eV for the third. By those, the first misses. Without GeO₂'s values, whose miss led us to change Ge's PAW file, the first group was 0.29 eV (26.6%) off, and the first misses. 49 more measured values have no calculated one. A measured peak's assignment to a bonding is itself often inferred, and some were measured on another shell, as Ga's and Ge's 3d. Of the shifts in the first two groups, Si's 36 were 0.20 eV (10.8%) off. As a test of the frozen core, HSE06's shifts between gas molecules were set against all-electron ΔSCF in PySCF: Si 2p was, on average over 5 shifts, 0.26 eV (12%) too large. Each value is one atom's, in one small model, and atoms of one bonding differ by a few tenths of an eV in a glass. The core is frozen but for the hole."], "members": [{"member": "a vacancy of C (built at C102), 6.4 Å into the 4H-SiC from interface 1: Si87, 2.1 Å from the defect's centre, with bonds to three C", "HSE06": 1.2, "r²SCAN": 1.05, "PBEsol": 0.98}, {"member": "a vacancy of C (built at C125), 3.8 Å into the 4H-SiC from interface 1: Si142, 2.0 Å from the defect's centre, with bonds to three C", "HSE06": 1.08, "r²SCAN": 0.94}, {"member": "a vacancy of C (built at C162), 1.3 Å into the 4H-SiC from interface 1: Si147, 2.4 Å from the defect's centre, with bonds to three C", "note": "With the defect in charge +2, a neighbouring O has moved into the vacant site; O238 lies 2.6 Å from its own site in the clean stack; O238 has moved onto the site of C162.", "HSE06": 1.79}, {"member": "a vacancy of C (built at C162), 1.3 Å into the 4H-SiC from interface 1: Si169, 1.9 Å from the defect's centre, with bonds to two C and two O", "note": "With the defect in charge +2, a neighbouring O has moved into the vacant site; O238 lies 2.6 Å from its own site in the clean stack; O238 has moved onto the site of C162.", "HSE06": 2.14, "r²SCAN": 2.08, "PBEsol": 1.94}], "agreement": {"margin": 0.1, "all methods": {"on_each_member's_sign": {"agree": 3, "disagree": 0}, "on_each_pair's_order": {"agree": 3, "disagree": 0}}, "r²SCAN against HSE06": {"on_each_member's_sign": {"agree": 3, "disagree": 0}, "on_each_pair's_order": {"agree": 3, "disagree": 0}, "mean_difference": -0.117, "mean_absolute_difference_as_percent_of_the_mean_size": 7.9, "mean_absolute_difference_in_changes_between_members_as_percent_of_their_mean_size": 8.5}, "PBEsol against HSE06": {"on_each_member's_sign": {"agree": 2, "disagree": 0}, "on_each_pair's_order": {"agree": 1, "disagree": 0}, "mean_difference": -0.21, "mean_absolute_difference_as_percent_of_the_mean_size": 12.6, "mean_absolute_difference_in_changes_between_members_as_percent_of_their_mean_size": 2.1}}}]}